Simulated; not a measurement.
{"formula": "Rb4NpO5", "space_group": "I4", "property": "magnetic ordering temperature, exchange couplings and magnons", "method": {"name": "r²SCAN+U (U = 1 eV on Np) fit to collinear orders' energies, with a classical Monte Carlo", "program": "The DFT code and UppASD 6.0.2", "known_error": "Our tests had too few crystals with such spins to give its error."}, "notes": ["These values belong to the calculated collinear order, which may well not be the real one, and another order would have others.", "The couplings are from the energies of collinear orders, with the relaxed crystal held. 12 runs were made, in cells of up to 40 atoms. The k-meshes have 15 to 36 points.", "The Curie–Weiss temperature is much rougher than an ordering temperature, and can have the wrong sign where couplings compete.", "With the same couplings, quantum spins S would have mean-field and Curie–Weiss temperatures (S + 1)/S times as large as these classical ones.", "With a U the couplings and magnons may still be too strong. Classical spins order too low, which can hide that in the temperature.", "The remaining notes are on the crystal's structure and ground state.", "The ground state's moments on neptunium are the spins alone, without the orbital moments that spin–orbit coupling brings. The real moments on neptunium, and their order, may be quite different, or they may vanish.", "With spin–orbit coupling a gap in r²SCAN+U is usually too narrow, so it needn't be nearer the real one than the gap without.", "r²SCAN+U can choose the wrong magnetic order, or give one to a crystal that really has none."], "caution": "Some of these results are doubtful; see the notes after them.", "structure": {"cell": {"a": 8.69, "c": 5.479}, "sites": [["Rb", "8c", 0.098, 0.3, 0], ["Np", "2a", 0, 0, 0.4813], ["O", "2a", 0, 0, 0.096], ["O", "8c", 0.0731, 0.218, 0.499]], "relaxed_in": "r²SCAN+U (U = 1 eV on Np)", "starting_structure": "a calculated one from the Alexandria database"}, "values": {"neel_temperature_K": null}, "ground_state": {"method": "r²SCAN+U", "program": "dft", "energy_above_hull_meV_per_atom": 8, "magnetic_order": "antiferromagnetic"}, "notes_on_the_results": {"notes": ["Because of the f moments of Np, none of the figures below is given as a value.", "They are fitted to E = −Σ J e·e over pairs of unit vectors, so a positive J favours parallel spins. There are 3 couplings, out to 8.7 Å, which take in those of longer bonds. The fit misses the energies by 0.00 meV per spin, where those energies span 0.72 meV per spin. The spins are Np 1.0 μB, by the orders' net moments. Spin–orbit coupling is left out, and the functional describes the f moments of Np badly, so what follows may be far from the truth.", "The chief couplings in meV, each with the first atom's number of such neighbours and how their spins lie: Np–Np −0.35 (2 at 5.48 Å, opposed), 0.00 (8 at 6.73 Å, half opposed), 0.00 (4 at 8.69 Å, half opposed).", "All of one atom's couplings add up to: Np +0.71 meV. In such a sum each counts as positive where it favours this order. In the model, parallel spins lie 0.70 meV per spin above this order, with the structure held.", "Cooled in UppASD, the model ends in a spiral or canted state, under 0.01 meV per spin below this order. That gain is 0.8% of the cooled state's energy. In that state the Np–Np pairs at 6.73 Å that are opposed in this order have a mean cosine of 0.00, and the Np–Np pairs at 6.73 Å that are parallel in this order have a mean cosine of 0.00.", "In a classical Monte Carlo (UppASD) the cooled state orders at 0.35 K, against 2.8 K in mean field. That state isn't the collinear order that was calculated. Its couplings of over a twentieth of the strongest join the spins only into chains. The Monte Carlo's figure then rests on what little holds the order together, and on the shape of the sample that was simulated, so it isn't given as a value. Whether and where the real crystal orders would also depend on quantum fluctuations and on the anisotropy, which is left out. The Curie–Weiss temperature is −2.7 K for these classical spins."]}, "run_times": {"this_property": ["r²SCAN+U single point, 8 runs (spin-polarised): from 38 s to 2.2 min (both of those: 40 atoms, 3×3×3 k-mesh) on 16 vCPUs (Intel Xeon), summing to 8.5 min.", "r²SCAN+U single point, 4 runs (20 atoms, 24 k-points, spin-polarised): 43 to 98 s each on 4 vCPUs (Intel Xeon), summing to 4.7 min.", "UppASD, classical Heisenberg Monte Carlo temperature scan with the model's ground state (2 spins and 14 couplings per cell, supercells of some thousands of spins): 30 s on 16 vCPUs (AMD EPYC).", "Together these used 2.7 vCPU-hours."]}}